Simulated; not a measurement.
{"formula": "Sr2Pd4GeBi3", "space_group": "P-4m2", "property": "orbital make-up of the electronic states", "method": {"name": "r²SCAN, with Löwdin's projections of the states", "program": "our DFT code", "known_error": "In our tests on 61 crystals, our DFT code and VASP agreed within 0.05 eV on a centre and 1 point on a share nine times in ten, but another choice of orbitals often changes a share by 10 to 60% of itself, and typically moves a centre by 0.1 eV, or by 0.3 for an early metal's d and 0.7 for a metal's p."}, "notes": ["Our DFT code projects the states on free atoms' orbitals, made orthogonal by Löwdin's method, and our own script averages over energy, so counts and shares are approximate.", "A shell's centre is the mean energy of the middle 80% of its filled states, over all its element's atoms, and its marks are the means around their 10% and 90% points. Its count includes its share of the bonds, so a formally empty shell has one too.", "Energies are from the Fermi level, and states are counted down to −12 eV, or −17 for Ge 4s, Ge 4p, Bi 6s and Bi 6p. A shell may have gaps between its marks, so its centre is a mean and needn't be a level. Weight in a distant band can pull a mark far out, and the centre too.", "Densities of states are of both spins, and are converged to about 5%, except beside narrow peaks and in dips. Those at the Fermi level are averaged over about 0.1 eV, so beside a steep edge they take in its tail.", "The rest of the states lies in shells that aren't named, such as most elements' outer s, or in no orbital, as between the atoms. Most metals' empty p shells aren't projected on, so their neighbours' counts and shares take in part of that weight.", "The empty d shell of Sr is projected on for the shares, and not for the counts.", "The d shell of Sr is wide enough to take in part of the neighbours' states, so its weight at the Fermi level can be too high.", "These states are calculated without spin–orbit coupling, which would split Bi 6p."], "values": {"filled_shells": {"Pd 4d": {"electrons_per_atom": 9.4, "centre_eV": -3.08, "lower_mark_eV": -4.4, "upper_mark_eV": -1.6}, "Ge 4s": {"electrons_per_atom": 1.7, "centre_eV": -8.13, "lower_mark_eV": -9.3, "upper_mark_eV": -2.0}, "Ge 4p": {"electrons_per_atom": 2.9, "centre_eV": -2.68, "lower_mark_eV": -5.4, "upper_mark_eV": -0.5}, "Bi 6s": {"electrons_per_atom": 1.7, "centre_eV": -11.35, "lower_mark_eV": -12.0, "upper_mark_eV": -6.0}, "Bi 6p": {"electrons_per_atom": 3.6, "centre_eV": -3.05, "lower_mark_eV": -4.9, "upper_mark_eV": -0.5}}, "states_at_the_fermi_level_per_eV_per_atom": 0.52, "mean_states_per_eV_per_atom_in_ranges_from_the_fermi_level": {"−1.5 to 0 eV": 0.58, "−0.3 to 0 eV": 0.54, "0 to 0.3 eV": 0.46, "0 to 1.5 eV": 0.36}, "shares_at_the_fermi_level_percent": {"Bi 6p": 35, "Pd 4d": 26, "Sr 4d": 16, "Ge 4p": 10, "Bi 6s": 3, "Ge 4s": 2, "the rest": 7}, "states_at_the_fermi_level_per_eV_per_atom_of_its_element": {"Sr 4d": 0.42, "Pd 4d": 0.34, "Ge 4s": 0.12, "Ge 4p": 0.52, "Bi 6s": 0.048, "Bi 6p": 0.61}}, "structure": {"cell": {"a": 4.726, "c": 10.817}, "sites": [["Sr", "2g", 0, 0.5, 0.2494], ["Pd", "1a", 0, 0, 0], ["Pd", "1b", 0.5, 0.5, 0], ["Pd", "2g", 0, 0.5, 0.6173], ["Ge", "1c", 0.5, 0.5, 0.5], ["Bi", "1d", 0, 0, 0.5], ["Bi", "2g", 0, 0.5, 0.8693]], "relaxed_in": "r²SCAN", "starting_structure": "a calculated one from the Alexandria database"}, "ground_state": {"method": "r²SCAN", "program": "our DFT code", "energy_above_hull_meV_per_atom": 68, "magnetic_order": "none"}, "notes_on_the_results": {"notes": ["Within 1.5 eV of the Fermi level the density of states, per eV and atom and averaged over about 0.1 eV, is highest (0.77) at −1.05 eV. Within 1.5 eV of the Fermi level it is lowest (0.29) at the upper end of that range."]}, "run_times": {"this_property": ["Our DFT code, r²SCAN single point with density of states, 2 runs (10 atoms, 256 k-points, 1,176-point k-mesh for the density of states): 39 to 47 s each on 16 vCPUs (AMD EPYC).", "Of these, the runs added for the analysis of the shells (methods run: r²SCAN) used 13 vCPU-minutes.", "Of these, the runs added for the analysis of the Fermi level (methods run: r²SCAN) used 10 vCPU-minutes.", "A calculation may also rest on runs that weren't added for it."]}}